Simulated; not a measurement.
{"formula": "Tl3BSe3", "space_group": "P2_1/m", "property": "point defect", "of": {"defect": "N on Se's site", "site": ["Se", "4f", 0.2456, 0.5822, 0.1669]}, "method": {"name": "r²SCAN+rVV10 supercell at one k-point, searched from several starting structures in PBEsol, corrected for its size, and set against HSE06's band edges", "program": "VASP 6.6.1, with our DFT code for the band edges and the permittivity, and pydefect 0.10.1 for the correction", "known_error": "Twenty-four acceptors' levels were 0.26 eV from measured ones on average, and mostly too deep; formation energies were 0.5 eV off for Schottky and Frenkel pairs, nearly all in halides, and a like calculation of neutral oxygen vacancies was 0.8 eV off."}, "notes": ["Charges from +1 to −1 were calculated, in a supercell of 56 atoms whose images lie 12.2 Å apart. There, at one mean-value k-point, away from Γ, VASP relaxed eleven defect structures with PBEsol, and then, with r²SCAN+rVV10, the best at each charge that the defect held. A relaxation stops, often at its first step in the second functional, once it is predicted to gain under 4 meV more in the first or 8 meV in the second, and that gain is counted. One that runs out of steps may have up to 50 meV left. The size correction (after Kumagai and Oba) uses a static permittivity of 22 to 32 by axis. Of two sites it is on the one that is lowest at a charge of −1, by 0.23 eV in PBEsol. Its other charges were started only there, and on another site its levels may differ.", "N₂ is taken as no richer than at 1000 K and 1 bar, and all else is at 0 K.", "Only the nearest neighbours are listed, so longer bonds may be left out.", "The remaining notes are on the crystal's structure and ground state.", "Without spin–orbit coupling, a narrow gap in r²SCAN+rVV10 of a compound of Sb, Te, Hg or Tl can be too wide as well as too narrow.", "With spin–orbit coupling a gap in r²SCAN+rVV10 is usually too narrow, so it needn't be nearer the real one than the gap without."], "values": {"host_band_gap_eV": 1.23, "stable_charges": [1, -1], "transition_levels": [{"charges": "+1/-1", "above_valence_band_eV": 0.21, "below_conduction_band_eV": 1.02}], "formation_energy_with_fermi_level_at_valence_band_top_eV": {"+1": 3.91, "-1": 4.33}, "formation_energy_with_fermi_level_in_mid_gap_eV": 3.71, "growth_for_these_energies": {"favours_the_defect": "most", "chemical_potentials_from_elements_at_0_K_eV": {"N": -2.38, "Se": -0.2}, "in_equilibrium_with": ["solid Tl₅Se₃ from the Materials Project", "solid BN from the Materials Project", "solid TlSe from the Materials Project"]}}, "structure": {"cell": {"a": 5.546, "b": 10.098, "c": 6.832, "beta": 97.01}, "sites": [["Tl", "2e", 0.1921, 0.25, 0.0201], ["Tl", "4f", 0.2679, 0.5571, 0.6672], ["B", "2e", 0.6071, 0.25, 0.7389], ["Se", "2e", 0.3106, 0.25, 0.5519], ["Se", "4f", 0.2456, 0.5822, 0.1669]], "relaxed_in": "r²SCAN+rVV10", "starting_structure": "a measured one from the Crystallography Open Database"}, "ground_state": {"method": "r²SCAN+rVV10", "program": "our DFT code", "energy_above_hull_meV_per_atom": 0, "magnetic_order": "none"}, "notes_on_the_results": {"notes": ["Aligned by the mean electrostatic potential, HSE06's valence-band top lies 0.10 eV below r²SCAN+rVV10's, and its conduction-band bottom 0.09 eV above r²SCAN+rVV10's, whose gap is 1.05 eV with the supercell's settings. These values leave out spin–orbit coupling, which narrows the ground state's gap by 0.14 eV. Unless it is said below, a deep level stays put while those edges move, so its depth changes by that edge's shift.", "The level (+1/−1) takes more than one electron at once (negative U), and there the charge 0 lies 0.20 eV higher by a hydrogen-like estimate.", "At a charge of −1, it has 1 B at 1.30 Å, where Se had 1 B at 1.96 Å, and lies 0.8 Å off the site, and one B atom has moved 1.1 Å towards the defect's site. At a charge of +1, it has 1 B at 1.34 Å, where Se had 1 B at 1.96 Å, and lies 1.7 Å off the site."]}, "run_times": {"this_property": ["Our DFT code, r²SCAN single point (14 atoms, 24 k-points): 13 s on 4 vCPUs (AMD EPYC).", "Our DFT code, r²SCAN single point (14 atoms, 108 k-points): 11 s on 16 vCPUs (AMD EPYC).", "Our DFT code, r²SCAN single point with band energies, 3 runs (14 atoms, 24 k-points): from 10 s (bands at 57 k-points) to 13 s (bands at 78 k-points) on 16 vCPUs (AMD EPYC), summing to 33 s.", "Our DFT code, HSE06 single point with band energies (14 atoms, 40 k-points, bands at 5 k-points): 4.2 min on 16 vCPUs (AMD EPYC).", "Our DFT code, r²SCAN single point with band energies (14 atoms, 72 k-points, bands at 4 k-points): 17 s on 4 vCPUs (AMD EPYC).", "Our DFT code, r²SCAN DFPT Γ-point phonons, permittivity and Born charges with their ground state (14 atoms, 60 k-points, further k-points of its own for the field's response): 2.7 min on 16 vCPUs (AMD EPYC).", "pydefect, finite-size charge corrections, 10 runs: 2 to 3 s each on 4 vCPUs, summing to 24 s.", "Its runs, timed or not, include those on the perfect crystal, and any on an element, but not those behind its hull of competing phases."]}}